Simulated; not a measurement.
{"formula": "CsSnSbF6", "space_group": "P3", "property": "spin–orbit splittings at the band edges", "method": {"name": "r²SCAN with spin–orbit coupling", "program": "dft", "known_error": "In our tests on 11 semiconductors with no atom heavier than tellurium, r²SCAN's split-off energies were typically 5% under the measured ones (in Carrier and Wei, arXiv:cond-mat/0403409), while its gaps are usually too narrow, and its spin splittings have had only one test against measurement (Sakano et al., arXiv:1205.3005)."}, "notes": ["The bands, and so the gap, were made self-consistent with spin–orbit coupling, with no atom moved.", "The remaining notes are on the crystal's structure and ground state.", "The gap of a halide in r²SCAN is typically 25 to 35% too narrow, by our tests."], "values": {"r²SCAN_gap_without_the_coupling_eV": 4.62, "r²SCAN_gap_with_the_coupling_eV": 4.57, "valence_top_at": "A", "conduction_bottom_at": "K", "valence_spin_splitting_meV": 0, "valence_spin_splitting_coefficient_α_eV_Å": "under 0.05", "conduction_spin_splitting_meV": 56}, "structure": {"cell": {"a": 6.679, "c": 4.792}, "sites": [["Cs", "1a", 0, 0, 0], ["Sn", "1b", "1/3", "2/3", 0.4701], ["Sb", "1c", "2/3", "1/3", 0.6379], ["F", "3d", 0.0747, 0.4389, 0.7385], ["F", "3d", 0.408, 0.2702, 0.3865]], "relaxed_in": "r²SCAN", "starting_structure": "a calculated one from the Alexandria database"}, "ground_state": {"method": "r²SCAN", "program": "dft", "energy_above_hull_meV_per_atom": 29, "magnetic_order": "none"}, "notes_on_the_results": {"notes": ["Without the coupling, neither edge is a threefold level that lies clear of the other bands, so no split-off energy is given.", "Spins at the valence edge: the band's two branches lie within 1 meV of each other. Near A they have no splitting that is linear in k, or one with a coefficient under 0.05 eV Å. The fit gives about 0.008, which is too small to be resolved here.", "Spins at the conduction edge: the band's two branches lie 56 meV apart, with their spins along [0 0 1]. The edge is a valley away from the k-points at which time reversal makes them meet, so it has no linear coefficient. Of such points the band comes nearest to the edge at M, 147 meV higher, near which its branches part by 2αk, with α of 0.28 eV Å roughly along [1 −3 1], 0.06 roughly along [2 1 −2], and next to nothing at right angles to both."]}, "run_times": {"this_property": ["r²SCAN+SOC single point with band energies (9 atoms, 48 k-points, with a search for the band edges over many further k-points): 11 s on 16 vCPUs (AMD EPYC)."]}}